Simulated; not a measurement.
{"formula": "Cs2K3CuAs2", "space_group": "P6_3/mmc", "property": "relaxed structure and formation energy", "method": {"name": "r²SCAN+rVV10", "program": "dft"}, "notes": ["A learned potential took the relaxation's first steps, and DFT finished it. No distortion of lower symmetry was looked for, except any that an order of spins or orbitals brings, so the crystal may be unstable against one.", "The hull is built from a list of measured and predicted phases of these elements, in the same method. Most of those were relaxed by a learned potential and then loosely by DFT, which in a few left the potential's cell as it was.", "In our tests the cohesive energies of 22 transition metals missed by 0.4 eV per atom on average, and a compound carries its elements' errors in proportion.", "A label such as K1 counts that element's sites, in the structure's order.", "The formation energy is relative to bcc Cs, bcc K, fcc Cu and grey As.", "Our list of phases has no other structure of this formula, so none was compared."], "caution": "Some of these results are doubtful; see the notes after them.", "structure": {"cell": {"a": 5.764, "c": 20.031}, "sites": [["Cs", "4f", "1/3", "2/3", 0.0506], ["K", "2c", "1/3", "2/3", 0.25], ["K", "4e", 0, 0, 0.1564], ["Cu", "2d", "1/3", "2/3", 0.75], ["As", "4f", "1/3", "2/3", 0.6354]], "relaxed_in": "r²SCAN+rVV10", "before_relaxation": {"source": "a calculated one, made by putting other elements into a structure from the Materials Project or the Crystallography Open Database and relaxing it with the learned potential PET-OMat", "space_group": "P6_3/mmc", "cell": {"a": 5.874, "c": 20.543}, "sites": [["Cs", "4f", "1/3", "2/3", 0.0523], ["K", "2c", "1/3", "2/3", 0.25], ["K", "4e", 0, 0, 0.1558], ["Cu", "2d", "1/3", "2/3", 0.75], ["As", "4f", "1/3", "2/3", 0.636]]}}, "values": {"formation_energy_eV_per_atom": -0.463, "energy_above_hull_meV_per_atom": 10, "cohesive_energy_eV_per_atom": 2.28, "band_gap_eV": 0.45, "gap_is_direct": false, "least_direct_gap_eV": 0.61, "density_g_per_cm3": 3.44, "volume_Å3_per_atom": 36.02, "magnetic_order": "none", "dimensions_of_bonding": 3, "is_polar": false, "nearest_neighbours_Å": {"Cu–As": 2.3, "K–Cu": 3.33, "K–As": 3.35, "Cs–As": 3.73}, "neighbours": {"Cs": "4 As (1 at 3.73 and 3 at 3.74 Å), 3 Cs at 3.90 Å and 4 K (3 at 3.94 and 1 at 3.99 Å) [CsAs₄ tetrahedron, angles 101 to 117°]", "K1": "3 Cu at 3.33 Å, 6 K at 3.82 Å and 2 Cs at 3.99 Å", "K2": "3 As at 3.35 Å, 4 K (1 at 3.75 and 3 at 3.82 Å) and 3 Cu at 3.82 Å", "Cu": "2 As at 2.30 Å (180° apart) and 3 K at 3.33 Å", "As": "1 Cu at 2.30 Å, 3 K at 3.35 Å and 4 Cs (1 at 3.73 and 3 at 3.74 Å) [AsCuK₃Cs₄ cube]"}, "lowest_mixture_of_other_formulas": [{"formula": "Cs3K2CuAs2", "space_group": "R-3m", "share_of_atoms": 0.667, "formation_energy_eV_per_atom": -0.48, "structure_is_by_analogy": true}, {"formula": "K5CuAs2", "space_group": "P6_3/mmc", "share_of_atoms": 0.333, "formation_energy_eV_per_atom": -0.459, "structure_is_from": "the Materials Project"}], "energy_above_that_mixture_meV_per_atom": 10}, "notes_on_the_results": {"notes": ["With a gap as narrow as this crystal's, r²SCAN+rVV10 can put the wrong valley lowest, as it does in Ge.", "In a separate calculation of its elastic constants at 0 K, a strain lowered the structure's energy, so it came out mechanically unstable. These values are for it undistorted.", "No moments survive from a start with parallel spins.", "The band gap is indirect, from M to Γ. The least direct gap lies at Γ.", "In r²SCAN+rVV10, a gap as narrow as this crystal's is often half the real one, or less."], "on_the_method": {"known_error": "On compounds with a large volume per atom in our tests, it missed measured formation enthalpies by 0.06 eV per atom and volumes by 1.7% on average. Its competing phases and elements may have used any of our builds. Put on one zero, their energies agreed within 0.13 meV per atom in nine of ten, but about one magnetic run in fifty ended in another state."}}, "run_times": {"relaxation_and_ground_state": ["The learned potential PET-MAD, first guess at the structure, which DFT may not use (16 atoms): 8 s on 4 vCPUs (AMD EPYC).", "r²SCAN+rVV10 single point, 2 runs (16 atoms): 29 s (32 k-points, spin-polarised) and 35 s (96 k-points) on 4 vCPUs (Intel Xeon).", "r²SCAN+rVV10 relaxation, 2 runs (16 atoms): 8 s (50 k-points, 6 steps) and 15 s (98 k-points, 2 steps) on 16 vCPUs.", "r²SCAN+rVV10 single point with band energies, 2 runs (16 atoms, 72 k-points): 9 s (bands at 47 k-points) and 11 s (bands at 8 k-points) on 16 vCPUs.", "Together these used 16 vCPU-minutes."]}}